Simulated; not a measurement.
{"formula": "Ti2CuIn", "space_group": "I4/mmm", "property": "magnetic ground state among collinear orders", "method": {"name": "r²SCAN", "program": "dft", "known_error": "On metals with no moment on V to Ni or in an f shell in our tests, it told rightly whether a magnet has a net moment or is an antiferromagnet in 4 of 7, gave moments to 7 of 18 that have no magnetic order, and made weak magnets' moments several times too large. Its competing phases and elements may have used any of our builds. Put on one zero, their energies agreed within 0.13 meV per atom in nine of ten, but about one magnetic run in fifty ended in another state."}, "notes": ["The moments are spins alone, and a site's is that within a sphere whose radius is about 0.4 of its atom's shortest bond.", "A label such as Ti1 counts that element's sites, in the structure's order.", "r²SCAN can give a metal moments that are too large, or that the real one lacks, and can choose the wrong order."], "caution": "Some of these results are doubtful; see the notes after them.", "values": {"magnetic_order": "antiferromagnetic", "kind_of_order_is_decided_in_this_method": true, "net_moment_μB_per_formula_unit": 0.0, "site_moments_μB": {"Ti1": [0.9, -0.9]}, "list_of_orders": [{"order": "the ground state's order (spins opposed in all of the Ti1–Ti1 pairs at 3.03 Å and none at 7.28 Å)", "energy_meV_per_magnetic_atom": -24}, {"order": "spins opposed in all of the Ti1–Ti1 pairs at 3.03 Å and all at 7.28 Å", "energy_meV_per_magnetic_atom": -9.8}, {"order": "spins opposed in none of the Ti1–Ti1 pairs at 3.03 Å, none of the Ti2–Ti2 pairs at 4.28 Å, all at 4.52 Å and all of the Ti1–Ti1 pairs at 7.28 Å (0.3 to 0.8 μB on Ti)", "energy_meV_per_magnetic_atom": -8.4}, {"order": "parallel spins (0.8 μB on Ti)", "energy_meV_per_magnetic_atom": 0}]}, "structure": {"cell": {"a": 4.311, "c": 14.319}, "sites": [["Ti", "4c", 0, 0.5, 0], ["Ti", "4e", 0, 0, 0.1329], ["Cu", "4d", 0, 0.5, 0.25], ["In", "4e", 0, 0, 0.3602]], "relaxed_in": "r²SCAN", "starting_structure": "a calculated one from the Alexandria database"}, "ground_state": {"method": "r²SCAN", "program": "dft", "energy_above_hull_meV_per_atom": 37}, "notes_on_the_results": {"notes": ["By their coarse meshes of k-points, the list's energies can be several meV off.", "Spins are opposed in all of the Ti1–Ti1 pairs at 3.05 Å and in none at 4.31 Å. The spins form alternating (100) layers, 2.2 Å apart.", "This is the lowest state found from 14 collinear starts. The list's distances and energies, per magnetic atom, are from rougher runs with fewer k-points, on the structure relaxed from parallel spins. With the two compared states relaxed and with the full k-points, this state lies 17.1 meV per magnetic atom below parallel spins. The list leaves out further states, from −7.1 up. The atoms that count as magnetic here are half of the Ti."]}}